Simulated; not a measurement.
{"material": "amorphous As₃₅Te₆₀Se₅", "nominal_atomic_percent": {"As": 35.0, "Se": 5.0, "Te": 60.0}, "how_its_cells_were_made": "A learned potential (a NEP) cooled 6 melts of about 100 atoms (starting temperature 1200 K) at 0.7 K/ps, under 0.3 GPa, and another, PET-MAD, annealed them. VASP, in r²SCAN+rVV10 without spin, then relaxed each glass's atoms and volume at 0 K. The melts were cooled under a load, which was chosen to bring six trial glasses near their measured densities. So fast a quench leaves more disorder than a real glass has, and the composition may really crystallise or unmix.", "cell": "Number 1 of 6. One cell's values scatter about the glass's.", "atoms_in_the_cell": {"As": 34, "Se": 5, "Te": 59}, "structure": {"method": "A learned potential's quench, last relaxed in r²SCAN+rVV10 by our DFT code.", "cubic_cell_side_angstrom": 14.782, "positions_angstrom": {"As": [[9.12, 6.84, 5.35], [6.15, 2.51, 8.27], [6.9, 5.27, 10.3], [10.96, 7.79, 9.43], [10.86, 13.06, 1.69], [3.2, 6.62, 1.61], [2.97, 9.98, 3.12], [10.56, 4.17, 3.37], [10.46, 7.63, 2.45], [4.39, 13.93, 11.66], [3.34, 4.92, 7.38], [6.42, 0.04, 8.63], [8.93, 1.3, 2.15], [14.37, 6.4, 8.52], [1.77, 2.57, 0.23], [9.21, 4.47, 10.88], [3.79, 1.82, 13.7], [8.93, 11.59, 1.46], [10.47, 10.29, 14.76], [1.75, 12.07, 3.69], [7.02, 6.04, 12.69], [12.25, 13.2, 9.27], [11.93, 1.93, 6.99], [10.07, 14.45, 3.57], [5.68, 7.0, 1.58], [8.81, 5.86, 3.06], [14.28, 9.19, 11.3], [2.58, 7.64, 12.67], [1.44, 4.86, 5.71], [1.19, 14.27, 6.89], [4.23, 13.61, 8.71], [7.34, 8.87, 9.69], [13.84, 0.11, 14.21], [9.96, 14.05, 9.57]], "Se": [[14.34, 4.38, 7.16], [9.46, 8.11, 0.31], [5.49, 3.28, 10.43], [9.26, 9.12, 8.23], [9.18, 6.74, 11.76]], "Te": [[5.75, 8.35, 12.59], [3.91, 10.1, 7.51], [5.73, 8.1, 7.66], [0.7, 1.5, 5.27], [5.95, 9.54, 0.74], [14.5, 11.19, 13.06], [11.74, 9.8, 11.04], [7.85, 13.57, 4.62], [1.13, 13.43, 10.89], [1.86, 0.49, 1.88], [0.45, 1.84, 12.76], [3.39, 4.24, 2.72], [9.2, 11.81, 6.49], [6.89, 14.69, 11.24], [0.58, 11.65, 8.8], [5.75, 7.69, 4.11], [11.52, 5.71, 5.34], [9.09, 10.98, 12.63], [5.41, 10.98, 3.22], [1.9, 4.65, 9.65], [7.58, 12.76, 14.3], [12.41, 6.56, 1.02], [14.71, 7.0, 12.71], [5.49, 4.96, 4.78], [4.73, 11.31, 11.63], [2.91, 9.79, 0.46], [9.63, 0.77, 7.45], [3.92, 2.41, 6.83], [6.93, 11.45, 9.91], [3.64, 6.7, 10.42], [10.1, 9.83, 4.36], [3.23, 5.49, 14.0], [12.78, 5.27, 10.34], [7.79, 2.46, 13.37], [10.58, 1.16, 11.39], [11.84, 3.38, 13.78], [12.9, 0.66, 4.77], [2.29, 0.61, 9.12], [10.52, 4.73, 8.59], [5.82, 2.66, 0.64], [12.71, 1.8, 1.13], [13.44, 0.74, 8.77], [0.3, 12.64, 1.55], [8.63, 2.69, 4.4], [9.46, 4.28, 14.75], [14.37, 5.4, 2.55], [1.95, 9.27, 9.43], [6.52, 0.15, 2.03], [11.94, 12.18, 6.88], [1.54, 7.48, 5.76], [14.53, 8.1, 3.7], [3.59, 14.11, 14.33], [0.02, 9.74, 0.7], [7.8, 5.11, 6.81], [3.73, 13.65, 6.08], [0.23, 10.76, 5.34], [12.14, 11.35, 3.24], [12.58, 8.12, 7.38], [11.88, 13.9, 12.79]]}}, "density": {"method": "The volume that VASP's r²SCAN+rVV10 gave after the learned potential's quench.", "known_error": "It was about 4% under the measured density in 32 chalcogenide glasses and films.", "g_per_cm3": 5.38}, "thermal_conductivity": {"method": "Calculated by the harmonic theory of Allen and Feldman, in r²SCAN+rVV10 without spin, by our plane-wave PAW DFT code. That relaxed the cell's atoms again at its volume, to 0.003 eV/Å, and found its force constants by perturbation theory, at 300 eV and Γ. They were interpolated to 4×4×4 wavevectors. The long-ranged forces of the Born charges are left out in this cell, where the filled and empty levels at that k-point, which may be a defect's, lie within 0.5 eV, and the levels there are smeared by 0.05 eV. A mode's diffusivity sums its couplings to the others by the heat flux, and we gave that sum's delta function a Gaussian's standard deviation of 0.29 meV, which is four spacings of the lower half of the modes. The modes have Bose–Einstein statistics, and the structure is frozen at every temperature. Anharmonicity, the long free paths of sound waves, any electrons' heat and a film's interfaces are left out.", "known_error": "It usually reads low, and it failed its check on changes. For about 35 chalcogenide glasses and films at room temperature, it gave a median of about 0.75 of the measured value, and 0.6 to 1.15 for eight in ten. Most bulk selenides read about 0.7, as did Ge₂Sb₂Te₅, the best-measured film, while one laboratory's films and two Te-rich glasses mostly read high. It followed the changes among bulk Ge–Ga–Se glasses, but among like tellurides it did worse than assuming none. Other temperatures are unchecked, and many such glasses soften or crystallise below 600 K.", "cautions": ["Some of these results are doubtful; see the notes after them."], "at_300_k_w_per_m_k": 0.138, "along_x_y_and_z_at_300_k_w_per_m_k": [0.141, 0.13, 0.143], "by_temperature_w_per_m_k": {"100 K": 0.13, "150 K": 0.135, "200 K": 0.137, "250 K": 0.138, "300 K": 0.138, "400 K": 0.139, "500 K": 0.139, "600 K": 0.139}, "notes_on_the_results": {"cautions": ["In this cell, some interpolated modes away from Γ are imaginary, and are left out."]}}, "run_times": ["r²SCAN+rVV10 relaxation, perturbation theory and Allen–Feldman sums in our DFT code (98 atoms): 1,156 s on 16 vCPUs (AMD EPYC)."]}